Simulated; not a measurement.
{"formula": "Na3AuS2", "space_group": "R-3c", "property": "lattice thermal conductivity", "of": {"temperature_K": 600}, "method": {"name": "the phonons' Boltzmann equation with three-phonon, four-phonon and isotope scattering, and wave-like tunnelling between branches, on forces from r²SCAN", "program": "The DFT code, phono3py 4.13 and FourPhonon 1.3, with our own scripts for the force constants", "known_error": "In our tests near 300 K, some in PBEsol, crystals that were too anharmonic for this method or had imaginary modes came out at 0.3 to 4 times the measured value."}, "notes": ["Wavevectors q are in the reciprocal axes of the conventional cell.", "The values leave out spin–orbit coupling.", "The remaining notes are on the crystal's structure and ground state.", "The gap in r²SCAN is typically 20 to 30% too narrow, by our tests."], "caution": "Some of these results are doubtful; see the notes after them.", "structure": {"cell": {"a": 7.591, "c": 16.68}, "sites": [["Na", "18e", 0.2837, 0, 0.25], ["Au", "6b", 0, 0, 0], ["S", "12c", 0, 0, 0.1384]], "relaxed_in": "r²SCAN", "starting_structure": "a measured one from the Crystallography Open Database"}, "values": {"conductivity_W_per_m_K": null}, "ground_state": {"method": "r²SCAN", "program": "dft", "energy_above_hull_meV_per_atom": 0, "magnetic_order": "none"}, "notes_on_the_results": {"notes": ["The conductivity isn't settled, since in displacements as large as thermal motion's at 600 K the cubic forces are 35.0% of the harmonic ones, and we trust force constants of the lattice at rest only up to 30%. The fitted force constants give no imaginary phonon.", "Its phonons' widths are on average 9.2% of their frequencies, where we trust this perturbation theory only up to 8%. The solution itself came to 1.03 W/(m K), as a mean over directions. That and the figures below may be far off, and count as no values. In our tests, crystals that were too anharmonic mostly came out at 0.4 to 0.9 times their measured conductivities, but CuI at 4 times. The force constants were fitted to the forces in 90 randomly displaced supercells, with Born charges found by perturbation theory with r²SCAN.", "By direction, the solution came to 0.86 W/(m K) in the plane of a and b, and 1.38 along c.", "The heat capacity is 1.76 MJ/(m³ K). In displacements as large as classical thermal motion's, the cubic forces are 35% of the harmonic ones. The strongest bonds set that figure, which says little of a loosely held atom. Over all the modes, most of which carry little heat, the phonons' widths are on average 9.2% of their frequencies. Four-phonon collisions make 14% of the scattering of those that carry the heat.", "Half of the heat is carried by phonons below 34 cm⁻¹, and nine tenths below 114, in a spectrum that reaches 380 and whose widest gap runs from 260 to 341. Half is carried by free paths of over 12 nm, in modes that hold 0.93% of the heat capacity. Half is carried by phonons that are faster than 1.8 km/s, and half by those that live longer than 6.1 ps. These medians follow whichever modes still carry the heat, so more scattering can raise them.", "By frequency, in steps of 20 cm⁻¹ from zero, the shares of the heat are 24, 34, 23, 3, 3, 4, 2, 1 and 1%, with 4% above 180. By branch, counted from the lowest at each wavevector, the first 6 carry 27, 23, 26, 3, 2 and 2%, and the other 30 together 17%.", "These are the 8 modes with the largest shares of the heat on this mesh of 729 wavevectors, each with its number of equivalent wavevectors, its frequency, speed and lifetime, and their joint share: branch 3 at q = (1/9, 0, 0), ×6, 18 cm⁻¹, 3.1 km/s, 25 ps, 6.1%; branch 1 at q = (1/9, 0, 0), ×6, 10 cm⁻¹, 1.8 km/s, 79 ps, 6.0%; branch 3 at q = (0, 0, 1/3), ×2, 30 cm⁻¹, 4.3 km/s, 17 ps, 3.5%; branch 2 at q = (1/9, 1/9, 1/3), ×12, 26 cm⁻¹, 2.0 km/s, 16 ps, 2.7%; branch 3 at q = (0, 1/9, 1/3), ×6, 34 cm⁻¹, 3.9 km/s, 6.7 ps, 2.5%; branch 3 at q = (1/9, 0, 1/3), ×6, 34 cm⁻¹, 3.9 km/s, 6.3 ps, 2.4%; branch 2 at q = (1/9, 0, 1/3), ×6, 20 cm⁻¹, 2.2 km/s, 19 ps, 2.3%; branch 2 at q = (0, 1/9, 1/3), ×6, 19 cm⁻¹, 2.1 km/s, 18 ps, 2.0%. The modes nearest Γ also stand for the longer waves that the mesh misses, so their shares, and those of the lowest frequencies, depend on the mesh.", "It would be 14% higher without four-phonon scattering, the same with one isotope of each element, and the same by relaxation times. Tunnelling between modes gives 22% of it, or 0.23 W/(m K), which is left out of the shares of the heat above. Our own correction for the longest sound waves, which phono3py's mesh samples poorly, gives 10% of the conductivity. In grains of 100 nm, whose walls scatter every phonon, it is 0.88 W/(m K), or 85% as much. That includes 0.23 W/(m K) of tunnelling, which was calculated again with the walls' scattering added to the modes' widths. Of the heat in those grains, tunnelling aside, half is carried below 40 cm⁻¹ and nine tenths below 128, and the lowest three branches carry 71%. With tunnelling, the conductivity within such a grain is 0.71 W/(m K) along a, 0.71 along b and 1.23 along c. Tunnelling isn't calculated again for the mean values without four-phonon scattering and with one isotope of each element, but is held at 0.23 W/(m K).", "By the fitted force constants, the lowest optical mode at Γ is 58 cm⁻¹, moving the atoms mostly perpendicular to c, with 92% of its kinetic energy on Au; and the lowest mode of the waves that double the cell, at q = (0, 1/2, 1), is 39 cm⁻¹, moving the atoms mostly perpendicular to c, with 77% of its kinetic energy on Au, 12% on Na and 11% on S. Under 40 cm⁻¹ the fit can be off by tens of cm⁻¹, and can hide a weak instability. A mode can be low because its atoms are heavy, so these shares needn't show which atom is held most loosely.", "At 600 K its phonons are strongly damped. Heat then also shifts their frequencies, which is left out, and can change the value by a third or more.", "A separate calculation of its harmonic spectrum, by frozen waves, found no imaginary mode at its own wavevectors."]}, "run_times": {"this_property": ["Drawing of randomly displaced supercells: 2 s on 4 vCPUs (AMD EPYC).", "r²SCAN single point, 90 runs: from 10 s (36 atoms, 12 k-points) to 37 s (60 atoms, 18 k-points) on 16 vCPUs (AMD EPYC), summing to 23 min.", "r²SCAN single point, 4 runs (36 atoms, 9 k-points): 26 to 35 s each on 4 vCPUs (AMD EPYC), summing to 2.0 min.", "r²SCAN DFPT permittivity and Born charges with their ground state (12 atoms, 50 k-points, further k-points of its own for the field's response): 22 s on 16 vCPUs (AMD EPYC).", "phono3py and FourPhonon, phonon Boltzmann transport with three-phonon scattering and randomly sampled four-phonon processes, after a fit of force constants to given forces (12 atoms, 729 three-phonon q-points): 3.4 min on 16 vCPUs (AMD EPYC).", "Together these used 7.3 vCPU-hours."]}}